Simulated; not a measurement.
{"formula": "Ca2ZrWO6", "space_group": "P2_1/c", "property": "dielectric response", "method": {"name": "r²SCAN+U (U = 3 eV on W) finite displacements for the vibrations and the Born charges, by forces and Berry phases, and HSE06 perturbation theory for the electronic permittivity, at 0 K, in its magnetic order and averaged over that order's domains", "program": "dft", "known_error": "In our tests of this method on magnetic insulators in which HSE06 gave a value, most of them with a U, the electronic permittivity was typically 5% from the measured one (12 crystals, whose mean errors reached 10%), and the static one typically 7% (15, many measured at room temperature, whose mean errors reached 21%), but no tested crystal had a moment on a 4d or 5d metal."}, "notes": ["Perturbation theory here doesn't take r²SCAN with spin, so the electronic permittivity is HSE06's, on the same structure.", "The indices and the reflectance, at normal incidence, hold well below the gap and above the vibrations, and the polarisability is by Clausius and Mossotti's relation. A single permittivity is a mean over directions, and the single index and the reflectance follow from the mean electronic permittivity. The principal indices are listed lowest first, and the birefringence is their spread.", "Tensors have x along a and y in the plane of a and b, and a Born tensor is that of the atom at its site's listed position, with a row for each direction of the field. An element's sites are numbered in the structure's order.", "The listed frequencies are harmonic, at Γ and transverse, with each degenerate set given once. Stability away from Γ wasn't calculated.", "The values leave out spin–orbit coupling.", "The remaining notes are on the crystal's structure and ground state.", "The gap in r²SCAN+U may be too narrow, but a U on Mo or W can also open a gap in a crystal that is really a metal.", "The magnetic orders were compared without spin–orbit coupling, which is strong on W, and can change which is lowest.", "r²SCAN+U can choose the wrong magnetic order, or give one to a crystal that really has none."], "caution": "The crystal's structure or ground state is in some doubt; see the notes after the results.", "values": {"static_permittivity": 22.4, "electronic_permittivity": 5.06, "ionic_permittivity": 17.4, "refractive_index": 2.25, "principal_refractive_indices": [2.218, 2.248, 2.28], "birefringence": 0.062, "reflectance_below_the_gap": 0.148, "electronic_polarisability_Å3_per_formula_unit": 17.2, "static_permittivity_tensor": [[19.2, 0, 0.4], [0, 21.1, 0], [0.4, 0, 27.0]], "electronic_permittivity_tensor": [[4.92, 0, 0], [0, 5.2, 0], [0, 0, 5.05]], "born_charges_e": [{"site": "Ca", "mean": 2.48, "tensor": [[2.49, -0.04, -0.02], [-0.25, 2.51, 0.07], [-0.01, 0.08, 2.42]]}, {"site": "Zr", "mean": 6.01, "tensor": [[5.85, -0.6, 0.84], [0.39, 6.22, -0.09], [-0.65, 0.17, 5.95]]}, {"site": "W", "mean": 4.82, "tensor": [[4.29, -0.91, -0.17], [-0.52, 4.93, 0.23], [0.44, -0.1, 5.24]]}, {"site": "O1", "mean": -2.66, "tensor": [[-1.83, 0.09, -0.1], [-0.03, -1.63, -0.02], [0.04, 0.05, -4.51]]}, {"site": "O2", "mean": -2.56, "tensor": [[-2.81, 1.41, -0.16], [1.18, -3.2, 0.25], [0.08, 0.11, -1.68]]}, {"site": "O3", "mean": -2.67, "tensor": [[-2.93, -1.4, -0.04], [-1.47, -3.25, 0.18], [-0.01, 0.23, -1.83]]}], "infrared_active_frequencies_cm-1": [89, 106, 126, 136, 143, 158, 162, 189, 203, 206, 230, 238, 245, 257, 261, 269, 277, 290, 302, 321, 335, 337, 360, 373, 400, 403, 459, 501, 505, 517, 523, 527, 536], "permittivity_that_each_adds": [0.04, 0.92, 0.21, 0.12, 0.1, 1.87, 0.12, 1.25, 0.87, 0.01, 2.27, 0.0, 0.71, 0.99, 0.04, 0.31, 0.49, 0.37, 1.38, 0.35, 0.12, 1.06, 0.88, 0.48, 0.07, 0.02, 0.0, 0.03, 0.1, 0.45, 0.71, 0.41, 0.62], "other_optical_frequencies_cm-1": [148, 150, 168, 175, 181, 214, 227, 239, 254, 282, 287, 334, 344, 349, 385, 400, 415, 437, 582, 607, 625, 739, 750, 778], "highest_polar_longitudinal_frequency_cm-1": 721}, "structure": {"cell": {"a": 5.548, "b": 5.719, "c": 9.645, "beta": 125.19}, "sites": [["Ca", "4e", 0.2659, 0.0528, 0.7493], ["Zr", "2a", 0, 0, 0], ["W", "2d", 0.5, 0, 0.5], ["O", "4e", 0.1521, 0.0355, 0.2552], ["O", "4e", 0.2545, 0.7051, 0.0562], ["O", "4e", 0.3591, 0.2092, 0.0541]], "relaxed_in": "r²SCAN+U (U = 3 eV on W)", "starting_structure": "a guess, made by putting other elements into a known structure and scaling its cell"}, "ground_state": {"method": "r²SCAN+U", "program": "dft", "energy_above_hull_meV_per_atom": 57, "magnetic_order": "antiferromagnetic"}, "notes_on_the_results": {"notes": ["Of the 17.4 that the ions add to the mean permittivity, 2.27 comes from the vibration at 230 cm⁻¹ (kinetic energy 40% O, 35% Zr and 18% W) and 1.87 from that at 158 cm⁻¹ (60% Ca, 20% W and 16% O). The lowest vibration that adds 0.1 or more is at 106 cm⁻¹ (59% W, 20% O and 18% Zr), and adds 0.92. The polar vibrations' mean frequency, weighted by what each adds and taken over inverse squares, is 214 cm⁻¹.", "The lowest optical vibration's kinetic energy is 51% W, 21% O, 17% Zr and 11% Ca, and the highest one's 100% O.", "The structure's symmetry forbids piezoelectricity.", "For comparison, the crystal was relaxed again and calculated wholly in PBEsol, with a U of 6.2 eV on W. Its volume there is 0.9% smaller. Its gap on the k-mesh is then 2.28 eV. That gives a mean electronic permittivity of 4.93 and a static one of 21.9, with the lowest vibration at 87 cm⁻¹. That relaxation, and any run in PBEsol with phonons or Berry phases, count in this record's times, but not in its values.", "The remaining notes are on the crystal's structure and ground state.", "The lowest calculated mixture of competing phases rests on the fitted energy of W, with which that metal's compounds are usually off by 0.1 eV for each of its atoms, and seldom by over 0.3. Alloys and other metal-rich compounds of W are left out in r²SCAN+U, and one of them might lower the mixture."]}, "run_times": {"this_property": ["r²SCAN+U finite-difference Γ-point phonons with their ground state (40 atoms, 36 k-points, spin-polarised): 59 min on 16 vCPUs (AMD EPYC).", "r²SCAN+U single point with Berry-phase polarisation, 61 runs (40 atoms, 72 k-points, spin-polarised): 63 s to 5.1 min each on 16 vCPUs, summing to 2.3 h.", "HSE06 single point (40 atoms, 12 k-points, spin-polarised): 12 min on 16 vCPUs (Intel Xeon).", "HSE06 DFPT permittivity and Born charges with their ground state (40 atoms, 12 k-points, further k-points of its own for the field's response, spin-polarised): 12 min on 32 vCPUs (Intel Xeon).", "PBEsol+U single point, 2 runs (40 atoms, 16 k-points, spin-polarised): 46 s to 1.7 min each on 4 vCPUs (Intel Xeon).", "PBEsol+U single point (40 atoms, 90 k-points, spin-polarised): 80 s on 16 vCPUs (Intel Xeon).", "PBEsol+U search for the lowest filling of the orbitals (40 atoms, 6 k-points, spin-polarised, light settings): 5.6 min on 4 vCPUs (Intel Xeon).", "PBEsol+U relaxation (40 atoms, 16 k-points, spin-polarised, 9 steps): 21 s on 16 vCPUs (AMD EPYC).", "PBEsol+U single point with band energies, 3 runs (40 atoms, 90 k-points, spin-polarised): from 39 s (bands at 27 k-points) to 2.9 min (bands at 75 k-points) on 16 vCPUs, summing to 5.0 min.", "PBEsol+U DFPT Γ-point phonons, permittivity and Born charges with their ground state (40 atoms, 36 k-points, further k-points of its own for the field's response, spin-polarised): 11 min on 16 vCPUs (AMD EPYC).", "Together these used 67 vCPU-hours."]}}